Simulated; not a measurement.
{"formula": "Sc3ZrO6", "space_group": "P2_1/m", "property": "surface energy and work function", "of": {"face": "(3 0 -1)", "termination": "O, with 2 O at 0.20 Å, O at 0.40 Å and 2 O at 0.73 Å beneath it as cut"}, "method": {"name": "r²SCAN on a slab", "program": "dft", "known_error": "In our r²SCAN tests, work functions were 0.2 eV too low on average and up to 0.7 (37 faces of 16 crystals), and five elements' mean surface energies within 21% of measurement; compounds' are untested."}, "notes": ["The surface stress is rough: in our test on one face of a metal, it went from 0.8 to 1.9 N/m with the mesh and the thickness.", "The cut breaks 12.8 Sc–O (2.04 to 2.31 Å) and 7.7 Zr–O (2.22 to 2.34 Å) bonds per nm², for the two new faces together.", "The slab is bare and stoichiometric. A learned potential (PET-OMat) chose its cut and starting positions, from which r²SCAN relaxed it. A reconstruction may have been missed, and no other thickness was tried."], "values": {"surface_energy_J_per_m2": 1.28, "work_function_eV": 3.21, "tensile_surface_stress_averaged_over_directions_N_per_m": 2.4, "outer_atoms_move_out_from_slab_middle_A": {"O": -0.27}}, "structure": {"cell": {"a": 8.507, "b": 3.117, "c": 8.731, "beta": 107.01}, "sites": [["Sc", "2e", 0.0669, 0.25, 0.169], ["Sc", "2e", 0.3308, 0.25, 0.9165], ["Sc", "2e", 0.8217, 0.25, 0.4909], ["Zr", "2e", 0.451, 0.25, 0.3085], ["O", "2e", 0.0319, 0.25, 0.3929], ["O", "2e", 0.097, 0.25, 0.9338], ["O", "2e", 0.3848, 0.25, 0.5347], ["O", "2e", 0.5789, 0.25, 0.9077], ["O", "2e", 0.6867, 0.25, 0.2468], ["O", "2e", 0.762, 0.25, 0.7239]], "relaxed_in": "r²SCAN", "starting_structure": "a calculated one from the Alexandria database", "slab": {"atoms": 80, "thickness_A": 11.3, "surface_cell": {"a": 3.12, "b": 25.06, "gamma": 90.0}}}, "ground_state": {"method": "r²SCAN", "program": "dft", "energy_above_hull_meV_per_atom": 70, "magnetic_order": "none"}, "run_times": {"this_property": ["The learned potential PET-OMat, first guess at the structure, which DFT may not use (20 atoms): 13 s on 4 vCPUs (Intel Xeon).", "The learned potential PET-OMat, screening and relaxations of candidate slabs, 4 runs: from 75 s (at most 112 atoms, 1 face) to 6.4 min (at most 112 atoms, 13 faces) on 16 vCPUs, summing to 11 min.", "r²SCAN relaxation in a fixed cell, 2 runs (cell with vacuum): 59 s (40 atoms, 60 k-points, 7 steps) and 6.9 min (80 atoms, 24 k-points, 9 steps) on 16 vCPUs.", "r²SCAN single point, 3 runs: from 20 s (20 atoms, 1,242 k-points) to 2.9 min (40 atoms, 126 k-points, cell with vacuum) on 16 vCPUs, summing to 4.4 min.", "r²SCAN single point (20 atoms, 1,008 k-points): 2.2 min on 4 vCPUs (Intel Xeon 6975P-C).", "r²SCAN relaxation in a fixed cell (40 atoms, 60 k-points, cell with vacuum, 7 steps): 38 s on 16 vCPUs (AMD EPYC).", "r²SCAN single point, 2 runs: 28 s (20 atoms, 1,008 k-points) and 34 s (40 atoms, 126 k-points, cell with vacuum) on 16 vCPUs (AMD EPYC).", "Together these used 6.8 vCPU-hours.", "These runs were for 3 cuts of its faces together."]}}